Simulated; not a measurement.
{"formula": "Bi4O7", "space_group": "P-1", "property": "surface energy and band edges", "of": {"face": "(0 0 1)", "terminations": ["half a plane of O, with Bi at 0.53 Å and O at 0.95 Å beneath it as cut", "half a plane of O, with Bi at 0.51 Å and O at 0.62 Å beneath it as cut"]}, "method": {"name": "r²SCAN on a slab", "program": "dft"}, "notes": ["The cut leaves half of one plane on each side, and a face that ends in a whole plane can have very different values.", "The cut breaks 10.8 Bi–O (2.14 to 2.65 Å) bonds per nm², besides 6.5 Bi–O (2.71 to 2.78 Å) contacts, for the two new faces together.", "The slab's two sides differ, so its energy and stress are their means, and any pair of numbers is in the order of the terminations.", "The slab is bare and stoichiometric. A learned potential (PET-OMat) chose its cut.", "The values leave out spin–orbit coupling.", "The remaining notes are on the crystal's structure and ground state.", "The gap in r²SCAN is typically 20 to 30% too narrow, by our tests."], "caution": "Some of these results are doubtful; see the notes after them.", "values": {"mean_surface_energy_J_per_m2": null, "ionisation_energy_eV": null, "electron_affinity_eV": null}, "structure": {"cell": {"a": 6.77, "b": 7.01, "c": 7.816, "alpha": 72.7, "beta": 88.79, "gamma": 76.6}, "sites": [["Bi", "1a", 0, 0, 0], ["Bi", "1b", 0, 0, 0.5], ["Bi", "2i", 0.2635, 0.4889, 0.3809], ["Bi", "2i", 0.2737, 0.5203, 0.8749], ["Bi", "2i", 0.4842, 0.0067, 0.7586], ["O", "2i", 0.1115, 0.9113, 0.7733], ["O", "2i", 0.102, 0.6819, 0.535], ["O", "2i", 0.1068, 0.6836, 0.1302], ["O", "2i", 0.2859, 0.0462, 0.4371], ["O", "2i", 0.2842, 0.0677, 0.0237], ["O", "2i", 0.4758, 0.376, 0.6905], ["O", "2i", 0.4739, 0.3386, 0.132]], "relaxed_in": "r²SCAN", "starting_structure": "a measured one from the Crystallography Open Database", "slab": {"atoms": 132, "thickness_A": 22.4, "surface_cell": {"a": 7.01, "b": 13.54, "gamma": 103.4}}}, "ground_state": {"method": "r²SCAN", "program": "dft", "energy_above_hull_meV_per_atom": 0, "magnetic_order": "none"}, "notes_on_the_results": {"notes": ["As cut, the slab has an electric field inside, from a polar cut or from charge that passes between its sides, and it wasn't relaxed. Another termination of this face needn't have one. Such a field tilts a slab's levels, and makes its energy depend on its thickness. So its figures are unreliable, and none is given as a value."], "on_the_method": {"known_error": "None applies, since it gives no value."}}, "run_times": {"this_property": ["The learned potential PET-OMat, first guess at the structure, which DFT may not use (22 atoms): 10 s on 4 vCPUs (AMD EPYC).", "The learned potential PET-OMat, screening and relaxations of candidate slabs, 4 runs: from 2.2 min (at most 128 atoms, 1 face) to 8.1 min (at most 128 atoms, 15 faces) on 16 vCPUs, summing to 19 min.", "r²SCAN relaxation in a fixed cell, 12 runs (cell with vacuum): from 2.3 min (66 atoms, 6 k-points, 7 steps) to 33 min (88 atoms, 6 k-points, 23 steps) on 16 vCPUs, summing to 2.1 h.", "r²SCAN single point, 26 runs: from 7 s (22 atoms, 45 k-points) to 22 min (66 atoms, 64 k-points, cell with vacuum) on 16 vCPUs, summing to 76 min.", "r²SCAN single point, 3 runs: from 12 s (22 atoms, 36 k-points) to 86 s (44 atoms, 4 k-points, cell with vacuum) on 4 vCPUs, summing to 2.1 min.", "r²SCAN single point (132 atoms, 32 k-points, cell with vacuum): 20 min on 32 vCPUs (AMD EPYC).", "r²SCAN single point with band energies, 5 runs (66 atoms, bands at 20 k-points, cell with vacuum): from 2.0 min (9 k-points) to 25 min (64 k-points) on 16 vCPUs, summing to 40 min.", "r²SCAN single point with band energies, 2 runs (22 atoms, bands at 1 k-point): 16 s (3×3×3 k-mesh) and 22 s (36 k-points) on 4 vCPUs (AMD EPYC).", "HSE06 single point with band energies (22 atoms, 36 k-points, bands at 5 k-points): 4.7 min on 16 vCPUs (Intel Xeon).", "HSE06 single point, 4 runs (44 atoms, cell with vacuum): from 8.4 min to 13 min (both of those: 4 k-points) on 16 vCPUs (AMD EPYC), summing to 46 min.", "Together these used 93 vCPU-hours.", "These runs were for 7 cuts of its faces together."]}}